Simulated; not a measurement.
{"formula": "Ba4Y2Cu5FeO14", "space_group": "Cmmm", "property": "magnetic ground state among collinear orders", "method": {"name": "r²SCAN+U (U = 3 eV on Cu and 2.5 eV on Fe)", "program": "dft", "known_error": "On oxides and halides with a U in our tests, it told rightly whether a magnet has a net moment or is an antiferromagnet in 158 of 184, missed measured ordered moments by 0.3 μB on average, and gave an order to 10 of 11 that really have none. Its competing phases and elements may have used one too. Put on one zero, their energies agreed within 0.13 meV per atom in nine of ten, but about one magnetic run in fifty ended in another state."}, "notes": ["The moments are spins alone, and a site's is that within a sphere whose radius is about 0.4 of its atom's shortest bond.", "A label such as Cu1 counts that element's sites, in the structure's order."], "caution": "Some of these results are doubtful; see the notes after them.", "values": {"magnetic_order": "antiferromagnetic", "kind_of_order_is_decided_in_this_method": true, "net_moment_μB_per_formula_unit": 0.0, "site_moments_μB": {"Cu1": [0.26, -0.26], "Cu2": [0.56, -0.56], "Cu3": [0.56, -0.56], "Fe": [2.67, -2.67], "O4": [0.03, -0.03]}, "list_of_orders": [{"order": "the ground state's order (spins opposed in all of the Cu2–Cu3 pairs at 3.45 Å, all of the Cu1–Cu1 pairs at 3.82 Å, all of the Cu2–Cu2 pairs at 3.82 Å, all of the Cu3–Cu3 pairs at 3.82 Å, all of the Cu2–Cu3 pairs at 3.88 Å and none of the Cu1–Cu3 pairs at 4.14 Å)", "energy_meV_per_magnetic_atom": -44}, {"order": "spins opposed in none of the Cu2–Cu3 pairs at 3.45 Å, all of the Cu1–Cu1 pairs at 3.82 Å, all of the Cu2–Cu2 pairs at 3.82 Å, all of the Cu3–Cu3 pairs at 3.82 Å, all of the Cu2–Cu3 pairs at 3.88 Å and none of the Cu1–Cu3 pairs at 4.14 Å", "energy_meV_per_magnetic_atom": -44}, {"order": "spins opposed in all of the Cu2–Cu3 pairs at 3.45 Å, all of the Cu1–Cu1 pairs at 3.82 Å, all of the Cu2–Cu2 pairs at 3.82 Å, all of the Cu3–Cu3 pairs at 3.82 Å, all of the Cu2–Cu3 pairs at 3.88 Å and all of the Cu1–Cu3 pairs at 4.14 Å", "energy_meV_per_magnetic_atom": -44}, {"order": "parallel spins", "energy_meV_per_magnetic_atom": 0}, {"order": "Cu opposed to Fe", "energy_meV_per_magnetic_atom": 24}]}, "structure": {"cell": {"a": 7.733, "b": 23.453, "c": 3.841}, "sites": [["Ba", "8p", 0.2486, 0.4067, 0], ["Y", "4e", 0.25, 0.25, 0], ["Cu", "2c", 0.5, 0, 0.5], ["Cu", "4j", 0, 0.1792, 0.5], ["Cu", "4j", 0, 0.3213, 0.5], ["Fe", "2d", 0, 0, 0.5], ["O", "4h", 0.2482, 0, 0.5], ["O", "4i", 0, 0.1893, 0], ["O", "4i", 0, 0.3108, 0], ["O", "4j", 0, 0.0778, 0.5], ["O", "4j", 0, 0.4209, 0.5], ["O", "8q", 0.25, 0.1894, 0.5]], "relaxed_in": "r²SCAN+U (U = 3 eV on Cu and 2.5 eV on Fe)", "starting_structure": "a calculated one from the Alexandria database"}, "ground_state": {"method": "r²SCAN+U", "program": "dft", "energy_above_hull_meV_per_atom": 31}, "notes_on_the_results": {"notes": ["By their coarse meshes of k-points, the list's energies can be several meV off.", "Spins are opposed in all of the Cu2–Cu3 pairs at 3.33 Å and in all of the Cu1–Cu1 pairs at 3.84 Å. The pairs that O bridges at over 140° are Cu–O–Cu at 3.84 to 4.19 Å (165 to 180°), 4/5 opposed; and Cu–O–Fe at 3.87 Å (180°) and 4.20 Å (180°), half opposed.", "This is the lowest state found from 52 collinear starts. The list's distances and energies, per Cu or Fe atom, are from rougher runs with fewer k-points, on the structure relaxed from parallel spins. With the two compared states relaxed and with the full k-points, this state lies 56 meV per Cu or Fe atom below parallel spins. The list leaves out further states, from −43 up.", "The electrons with a U may settle in several states, and this is the lowest that a search found in this cell.", "The crystal comes out as a metal with its U, which suits insulators: a U favours moments, and an order of charges or orbitals that would open a gap can be missed."]}}